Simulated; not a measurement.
{"formula": "PrMn7O12", "space_group": "C2/m", "property": "electric field gradients and quadrupole couplings", "method": {"name": "r²SCAN+U (U = 1.7 eV on Mn)", "program": "our DFT code", "known_error": "In our tests on 74 crystals, none a known magnet or with a U, 83 quadrupole couplings lay typically 10% from the measured ones, but small ones can be far off, and in four salts with nearly degenerate d orbitals Fe's Mössbauer splittings were mostly 1.6 to 3 times too large."}, "notes": ["The gradients are for atoms at rest. Vzz is the tensor's principal value of largest size. A coupling is the size of eQVzz/h, for the isotope's tabulated quadrupole moment Q (Stone, IAEA, INDC(NDS)-0833, 2021). A site's number counts its element's sites in the structure's order.", "The gradients are those of the magnetic state, whose order, uneven filling of the orbitals or slight distortion can give a site a gradient or an asymmetry that the structure's symmetry forbids. Where it makes a site's atoms differ, the largest is given. An NQR line leaves out the hyperfine field of that order, which would split it.", "In our tests on five metals of lanthanides with 4f in the core, each relaxed in both codes, our DFT code's and VASP's gradients at atoms other than the lanthanide and Pt differed by up to a quarter, and small ones and their asymmetries by more.", "Any hyperfine field from the 4f moments of Pr is left out.", "The remaining notes are on the crystal's structure and ground state.", "The crystal's structure is within 0.1 Å of space group Im-3.", "Pr is calculated as trivalent, with its 4f electrons held in the core, so their moment and levels are left out. Its PAW file is pslibrary's, regenerated with an added f projector that was set by agreement with VASP.", "r²SCAN+U can choose the wrong magnetic order, or give one to a crystal that really has none."], "caution": "Some of these results are doubtful; see the notes after them.", "structure": {"cell": {"a": 10.568, "b": 7.463, "c": 7.473, "beta": 134.81}, "sites": [["Pr", "2a", 0, 0, 0], ["Mn", "2b", 0, 0.5, 0], ["Mn", "2c", 0, 0, 0.5], ["Mn", "2d", 0, 0.5, 0.5], ["Mn", "4e", 0.25, 0.25, 0], ["Mn", "4f", 0.25, 0.25, 0.5], ["O", "4i", 0.1732, 0, 0.8662], ["O", "4i", 0.1765, 0, 0.4851], ["O", "8j", 0.0057, 0.3083, 0.8308], ["O", "8j", 0.1917, 0.3247, 0.6922]], "relaxed_in": "r²SCAN+U (U = 1.7 eV on Mn)", "starting_structure": "a calculated one from the Materials Project"}, "values": {"sites": {"Pr": {"Vzz_1e21_V_per_m2": null}, "Mn1": {"Vzz_1e21_V_per_m2": 10.3, "asymmetry": 0.3, "Vzz_axis": "at 90° to its shortest bond (to O)", "isotope": "55Mn", "quadrupole_coupling_size_MHz": 82.5, "highest_NQR_line_MHz": 24.3}, "Mn2": {"Vzz_1e21_V_per_m2": 10.1, "asymmetry": 0.3, "Vzz_axis": "along b", "isotope": "55Mn", "quadrupole_coupling_size_MHz": 80.9, "highest_NQR_line_MHz": 23.8}, "Mn3": {"Vzz_1e21_V_per_m2": 10.1, "asymmetry": 0.32, "Vzz_axis": "along c", "isotope": "55Mn", "quadrupole_coupling_size_MHz": 80.8, "highest_NQR_line_MHz": 23.8}, "Mn4": {"Vzz_1e21_V_per_m2": 0.26, "asymmetry": 0.9, "Vzz_axis": "towards a neighbouring O", "isotope": "55Mn", "quadrupole_coupling_size_MHz": 2.11, "highest_NQR_line_MHz": 0.568}, "Mn5": {"Vzz_1e21_V_per_m2": -0.78, "asymmetry": 0.3, "Vzz_axis": "towards a neighbouring O", "isotope": "55Mn", "quadrupole_coupling_size_MHz": 6.2, "highest_NQR_line_MHz": 1.83}, "O1": {"Vzz_1e21_V_per_m2": -7.01, "asymmetry": 0.49, "isotope": "17O", "quadrupole_coupling_size_MHz": 4.34, "highest_NQR_line_MHz": 1.25}, "O2": {"Vzz_1e21_V_per_m2": -6.49, "asymmetry": 0.46, "isotope": "17O", "quadrupole_coupling_size_MHz": 4.02, "highest_NQR_line_MHz": 1.16}, "O3": {"Vzz_1e21_V_per_m2": -6.59, "asymmetry": 0.49, "isotope": "17O", "quadrupole_coupling_size_MHz": 4.08, "highest_NQR_line_MHz": 1.17}, "O4": {"Vzz_1e21_V_per_m2": -6.7, "asymmetry": 0.47, "isotope": "17O", "quadrupole_coupling_size_MHz": 4.15, "highest_NQR_line_MHz": 1.2}}}, "ground_state": {"method": "r²SCAN+U", "program": "our DFT code", "energy_above_hull_meV_per_atom": 12, "magnetic_order_without_4f_moments": "ferromagnetic", "kind_of_order_is_decided_in_this_method": false}, "notes_on_the_results": {"notes": ["In 10²¹ V/m², Vzz comes out as +1.39 (asymmetry 0.72) at Pr. That isn't given as a value, since the 4f electrons are frozen as a round shell, which leaves out their own gradient.", "At Mn4, a coarser mesh of k-points changes the gradient by 17%.", "By Löwdin's projections, Mn1's d orbitals hold 5.03 electrons, and dxy + dx²−y² − (dxz + dyz)/2 − dz² is −0.21, with z along the axis of Vzz; Mn2's d orbitals hold 5.03 electrons, and dxy + dx²−y² − (dxz + dyz)/2 − dz² is −0.20, with z along the axis of Vzz; Mn3's d orbitals hold 5.02 electrons, and dxy + dx²−y² − (dxz + dyz)/2 − dz² is −0.20, with z along the axis of Vzz. These counts move charge from anions to cations, so they compare only between sites with like neighbours, and to about 0.03 electron. A positive imbalance makes Vzz more positive, but uneven p orbitals, which aren't counted, often outweigh it.", "At O1, O2, O3 and O4, a coarser mesh of k-points may change the gradient by up to a quarter, or by 0.04 × 10²¹ V/m² where it is small.", "Where the asymmetry is near 1, Vzz's sign and axis say little.", "The remaining notes are on the crystal's structure and ground state.", "The electrons with a U may settle in several states, and this is the lowest that a search found in this cell.", "The crystal comes out as a metal with its U, which suits insulators: a U favours moments, and an order of charges or orbitals that would open a gap can be missed."]}, "run_times": {"this_property": ["Our DFT code, r²SCAN+U single point with electric field gradients, 2 runs (20 atoms, spin-polarised): 71 s (500 k-points) and 1.7 min (864 k-points) on 16 vCPUs (AMD EPYC).", "Our DFT code, r²SCAN+U single point (20 atoms, 500 k-points, spin-polarised): 1.7 min on 16 vCPUs (AMD EPYC).", "Together these used 73 vCPU-minutes."]}}